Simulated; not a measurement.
{"material": "amorphous SiO₂/largely crystalline HfO₂ with an oxide layer of 75% B and 25% Nb", "family": "dipole layers between amorphous silica and largely crystalline hafnia", "design": {"dopant": "Nb", "codopant": "B", "share": 75}, "added_cations_1e14_per_cm2": {"B": 5.44, "Nb": 1.81}, "method": "Learned potentials made this structure. NEP89 quenched the two films, and PET-MAD relaxed them, and then, with every mass set to 25 u, melted the middle of the stack at 5000 K, held it at 3200 K for 4.5 ps, cooled it to 1400 K in 9 ps and then to 100 K, and relaxed it. r²SCAN at 500 eV (PAW, Γ point, dipole correction) then relaxed it for up to 12 steps, towards 0.12 eV/Å. Atoms tagged 0 stayed where the potentials put them, and those tagged 2 moved as one body. The undoped stacks' and crystalline oxides' values were calculated beforehand in the DFT code, with the same PAW files. A threshold shift is the vacuum step of a blank, which is the same stack with a layer of HfO₂, less this stack's.", "check_against_measurements": "This method missed its check: for six elements, differences between mean shifts were 0.32 V off, where 0.25 was allowed and predicting no change gives 0.44. That supports a large change's direction, and not its size. The other quantities are unchecked. No measured shift was compared for B. No measured shift was compared for Nb.", "limits": "There is no silicon channel, gate metal or fixed charge, and the layer was put at the interface by hand. The potentials have no explicit long-range electrostatics. PET-MAD's energies favour large dipoles more than r²SCAN's do, so it probably exaggerates differences between layers. The slab's free faces can set its gap. The melt's height is fixed by an assumed volume for each oxide, which the added thickness mostly repeats.", "note": "This is one small glass. Its step scatters from glass to glass by 0.6 to 1.2 V, depending on the layer, so only the mean of many is a prediction. A state's shares are as the DFT code divides it among the atoms, and another division would give other shares.", "zero_of_the_shifts": "The blank only adds HfO₂ to HfO₂, which should shift nothing, yet its vacuum step lies 0.26 ± 0.05 V from that of the stack with no layer, for an unknown cause. So the zero of these shifts is unsure by about that much, and those from the blank were mostly more negative than the measured ones. This layer's mean shift is negative from the blank and positive from the stack with no layer, so the calculation doesn't show which way it moves a threshold.", "threshold_shift_of_all_cells_V": {"mean": -0.099, "standard_error": 0.079, "cells": 126, "mean_from_the_stack_with_no_layer": 0.168}, "r2SCAN": {"vacuum_step_hafnia_less_silica_eV": -1.194, "slab_gap_eV": 3.559, "highest_filled_state_shares": {"Si": 0.0, "O": 0.93, "Hf": 0.06, "B": 0.0, "Nb": 0.0}, "lowest_empty_state_shares": {"Si": 0.0, "O": 0.33, "Hf": 0.03, "B": 0.0, "Nb": 0.63}, "threshold_shift_V": 0.232, "largest_force_left_eV_per_angstrom": 0.106, "dopants": {"B": {"effective_coordination_number": 2.96, "oxygen_bond_angstrom": 1.37, "share_of_its_oxygens_on_Si": 0.13, "share_of_its_oxygens_on_Hf": 0.67}, "Nb": {"effective_coordination_number": 3.9, "oxygen_bond_angstrom": 1.864, "share_of_its_oxygens_on_Si": 0.25, "share_of_its_oxygens_on_Hf": 0.5}}, "Si_O_Si_bridges": 45, "oxygens_on_one_Si": 6, "O_O_bonds": 0}, "structure_from_the_learned_potentials": {"cell_angstrom": [10.5, 10.5, 29.0], "elements": "Si O Si O O Si Si O Si O O O O Si O Si O O O O Si O Si O O Si Si Si O O O O Si O O Si O O O Si O O O Si O Si O O O O O O O Si Si O O O O O O O Si Si Si O Si O O Si O O Hf Hf Hf Hf Hf O O O Hf Hf O Hf Hf O O O O O O Hf O O O O O O Hf Hf O Hf O O O O O O Hf O O O Hf O Hf O Hf Hf O O O O O Hf O Hf O O O O O Hf Hf O Hf Hf O O O O O O O O O O B O B O Nb O O B O B B Nb O O O O B O O O", "tags": "1111001010010000000001011110000101010010101000101011001100011111111100112221222221112211211212121111121211121212221211212212121212211221211121221111111111111111111111", "positions_angstrom": [[7.168, 4.788, 9.09], [4.364, 3.379, 11.779], [2.416, 2.851, 14.026], [1.41, 9.116, 12.123], [0.617, 8.298, 5.789], [5.634, 7.336, 8.469], [5.603, 4.267, 11.373], [6.863, 6.361, 8.919], [10.422, 8.917, 11.512], [8.092, 10.269, 7.865], [0.619, 5.64, 5.924], [4.845, 7.702, 9.811], [3.835, 1.949, 5.298], [0.667, 4.243, 6.754], [4.625, 6.351, 7.643], [8.202, 0.136, 6.27], [4.425, 3.103, 7.54], [7.179, 9.641, 5.458], [0.771, 4.534, 8.353], [8.822, 2.155, 8.499], [4.677, 1.736, 8.378], [5.897, 4.059, 9.784], [8.435, 2.931, 7.132], [2.47, 8.961, 9.741], [6.919, 3.896, 12.215], [4.04, 6.583, 10.704], [3.129, 2.602, 11.087], [1.352, 7.004, 6.384], [7.817, 1.752, 6.147], [5.42, 7.312, 5.297], [9.778, 3.491, 6.432], [10.434, 8.554, 9.924], [3.579, 0.453, 5.941], [9.009, 2.396, 11.707], [2.006, 3.444, 6.322], [2.817, 8.948, 11.368], [9.753, 10.49, 5.79], [1.272, 7.04, 8.018], [3.252, 7.449, 11.789], [5.799, 8.831, 5.863], [3.977, 9.942, 11.954], [2.869, 7.014, 5.836], [2.462, 2.116, 12.526], [7.788, 0.97, 8.913], [6.238, 1.427, 8.702], [0.658, 9.84, 6.286], [8.405, 4.522, 10.116], [2.009, 0.063, 5.732], [0.572, 5.738, 10.741], [0.725, 9.852, 7.895], [7.854, 0.432, 10.387], [7.6, 0.346, 12.919], [3.978, 0.544, 7.519], [3.627, 3.347, 6.144], [10.335, 6.124, 12.135], [6.779, 1.094, 16.315], [5.976, 8.555, 7.456], [4.214, 4.76, 5.545], [7.401, 4.099, 7.655], [1.92, 3.444, 10.413], [9.65, 7.608, 12.088], [3.822, 1.776, 9.834], [8.436, 3.906, 11.64], [1.557, 4.881, 9.768], [8.58, 0.832, 11.759], [5.176, 5.805, 11.541], [1.14, 8.568, 8.862], [9.304, 4.94, 12.515], [4.566, 9.791, 5.38], [4.319, 6.324, 6.04], [9.854, 10.368, 11.858], [3.008, 5.674, 9.823], [6.685, 4.34, 22.171], [9.272, 2.587, 23.27], [4.022, 9.589, 23.263], [2.344, 4.568, 18.34], [9.274, 9.586, 23.267], [8.125, 0.84, 23.695], [5.276, 6.088, 21.687], [2.554, 6.089, 21.882], [1.438, 4.34, 22.174], [5.229, 6.016, 19.484], [8.854, 2.11, 14.867], [7.665, 0.833, 18.323], [9.271, 6.085, 23.269], [5.316, 4.342, 23.646], [3.892, 9.791, 14.985], [1.032, 4.31, 20.063], [0.065, 7.842, 23.636], [3.955, 4.161, 19.525], [3.442, 6.454, 18.654], [1.438, 7.84, 22.166], [9.56, 9.825, 15.629], [8.124, 4.34, 23.698], [1.441, 8.194, 19.951], [0.065, 4.335, 23.644], [9.028, 0.78, 19.883], [4.633, 2.226, 17.593], [2.062, 7.851, 18.153], [10.469, 2.351, 19.436], [3.837, 0.832, 19.834], [6.687, 7.835, 22.168], [3.727, 9.02, 17.932], [2.551, 2.592, 21.886], [6.381, 0.752, 20.003], [2.734, 4.483, 14.111], [6.196, 9.787, 17.981], [0.027, 2.582, 21.688], [4.956, 2.397, 19.535], [7.806, 6.086, 21.876], [6.573, 4.466, 20.109], [5.272, 2.598, 21.686], [6.688, 0.84, 22.168], [2.551, 9.59, 21.874], [10.189, 9.578, 19.6], [5.314, 0.841, 23.635], [8.027, 0.396, 14.874], [4.954, 9.718, 19.589], [8.125, 7.832, 23.695], [10.05, 6.836, 15.223], [7.8, 2.591, 21.881], [2.875, 7.843, 23.693], [1.05, 0.768, 19.94], [4.022, 2.591, 23.272], [8.87, 9.677, 17.882], [1.436, 0.839, 22.168], [7.915, 6.636, 16.17], [2.875, 0.838, 23.694], [0.894, 6.235, 13.342], [0.024, 9.591, 21.682], [5.316, 7.84, 23.639], [5.202, 9.049, 16.422], [10.132, 2.954, 16.098], [2.874, 4.343, 23.703], [4.023, 6.09, 23.272], [10.043, 5.918, 19.662], [5.274, 9.585, 21.679], [5.54, 1.424, 13.928], [6.582, 5.804, 18.01], [5.862, 3.982, 15.552], [0.03, 6.085, 21.689], [1.898, 6.36, 15.437], [0.065, 0.835, 23.642], [7.798, 9.587, 21.886], [9.431, 4.774, 16.218], [9.329, 7.716, 19.733], [9.834, 9.523, 16.902], [0.968, 2.696, 14.688], [2.626, 5.145, 15.311], [8.867, 4.237, 19.38], [5.21, 2.418, 15.805], [9.375, 1.875, 17.677], [3.468, 2.17, 15.035], [0.755, 6.489, 14.659], [3.061, 4.647, 16.486], [9.12, 6.047, 15.882], [6.722, 6.468, 16.836], [5.005, 10.255, 13.604], [6.362, 9.375, 14.671], [5.844, 7.838, 20.007], [1.055, 3.081, 17.802], [0.55, 9.15, 17.51], [7.535, 3.884, 19.283], [0.876, 6.116, 18.167], [5.632, 7.188, 16.374], [7.036, 2.809, 18.638]]}, "structure_after_r2SCAN": {"cell_angstrom": [10.5, 10.5, 29.0], "elements": "Si O Si O O Si Si O Si O O O O Si O Si O O O O Si O Si O O Si Si Si O O O O Si O O Si O O O Si O O O Si O Si O O O O O O O Si Si O O O O O O O Si Si Si O Si O O Si O O Hf Hf Hf Hf Hf O O O Hf Hf O Hf Hf O O O O O O Hf O O O O O O Hf Hf O Hf O O O O O O Hf O O O Hf O Hf O Hf Hf O O O O O Hf O Hf O O O O O Hf Hf O Hf Hf O O O O O O O O O O B O B O Nb O O B O B B Nb O O O O B O O O", "tags": "1111001010010000000001011110000101010010101000101011001100011111111100112221222221112211211212121111121211121212221211212212121212211221211121221111111111111111111111", "positions_angstrom": [[7.117, 4.763, 9.105], [4.255, 3.319, 11.784], [2.231, 2.328, 13.916], [1.346, 9.079, 12.075], [0.617, 8.298, 5.789], [5.634, 7.336, 8.469], [5.486, 4.235, 11.39], [6.863, 6.361, 8.919], [10.348, 8.828, 11.518], [8.092, 10.269, 7.865], [0.619, 5.64, 5.924], [4.819, 7.655, 9.814], [3.835, 1.949, 5.298], [0.667, 4.243, 6.754], [4.625, 6.351, 7.643], [8.202, 0.136, 6.27], [4.425, 3.103, 7.54], [7.179, 9.641, 5.458], [0.771, 4.534, 8.353], [8.822, 2.155, 8.499], [4.677, 1.736, 8.378], [5.811, 4.076, 9.794], [8.435, 2.931, 7.132], [2.419, 8.902, 9.684], [6.791, 3.922, 12.27], [3.977, 6.531, 10.666], [3.075, 2.495, 11.041], [1.352, 7.004, 6.384], [7.817, 1.752, 6.147], [5.42, 7.312, 5.297], [9.778, 3.491, 6.432], [10.371, 8.519, 9.914], [3.579, 0.453, 5.941], [8.674, 2.205, 11.876], [2.006, 3.444, 6.322], [2.722, 8.863, 11.292], [9.753, 10.49, 5.79], [1.272, 7.04, 8.018], [3.118, 7.356, 11.731], [5.799, 8.831, 5.863], [3.958, 9.786, 11.781], [2.869, 7.014, 5.836], [2.365, 1.817, 12.349], [7.788, 0.97, 8.913], [6.238, 1.427, 8.702], [0.658, 9.84, 6.286], [8.307, 4.387, 10.162], [2.009, 0.063, 5.732], [0.58, 5.667, 10.773], [0.725, 9.852, 7.895], [7.841, 0.339, 10.345], [7.353, -0.282, 12.737], [3.978, 0.544, 7.519], [3.627, 3.347, 6.144], [10.302, 5.992, 12.158], [6.647, 0.305, 16.153], [5.976, 8.555, 7.456], [4.214, 4.76, 5.545], [7.401, 4.099, 7.655], [1.881, 3.373, 10.389], [9.63, 7.481, 12.094], [3.819, 1.731, 9.8], [8.3, 3.774, 11.693], [1.542, 4.821, 9.772], [8.373, 0.596, 11.83], [5.062, 5.77, 11.579], [1.075, 8.542, 8.842], [9.296, 4.764, 12.493], [4.566, 9.791, 5.38], [4.319, 6.324, 6.04], [9.728, 10.238, 11.952], [2.991, 5.602, 9.767], [6.195, 3.304, 21.986], [8.782, 1.551, 23.085], [3.532, 8.553, 23.077], [1.931, 3.571, 18.28], [8.784, 8.551, 23.082], [7.636, -0.196, 23.51], [4.786, 5.052, 21.502], [2.064, 5.053, 21.697], [0.948, 3.304, 21.988], [4.821, 5.008, 19.313], [8.74, 1.223, 14.591], [7.304, -0.158, 18.118], [8.782, 5.05, 23.084], [4.826, 3.307, 23.461], [3.776, 9.166, 14.693], [0.574, 3.284, 19.899], [-0.424, 6.806, 23.451], [3.56, 3.116, 19.371], [3.006, 5.467, 18.628], [0.949, 6.804, 21.981], [9.39, 8.954, 15.412], [7.634, 3.304, 23.512], [0.998, 7.169, 19.736], [-0.425, 3.299, 23.458], [8.636, -0.243, 19.677], [4.311, 1.228, 17.391], [1.681, 6.809, 17.912], [10.074, 1.325, 19.256], [3.433, -0.241, 19.571], [6.198, 6.799, 21.982], [3.395, 7.939, 17.643], [2.061, 1.556, 21.701], [5.967, -0.306, 19.796], [2.319, 3.989, 14.088], [5.807, 8.848, 17.673], [-0.463, 1.546, 21.502], [4.541, 1.337, 19.347], [7.316, 5.05, 21.691], [6.155, 3.459, 19.921], [4.783, 1.562, 21.501], [6.199, -0.196, 21.983], [2.061, 8.555, 21.689], [9.794, 8.536, 19.395], [4.825, -0.195, 23.45], [7.847, -0.456, 14.722], [4.58, 8.67, 19.332], [7.635, 6.797, 23.51], [9.788, 6.026, 15.249], [7.311, 1.556, 21.696], [2.385, 6.808, 23.508], [0.639, -0.254, 19.775], [3.532, 1.555, 23.087], [8.526, 8.707, 17.613], [0.946, -0.196, 21.983], [7.648, 5.643, 16.091], [2.385, -0.198, 23.508], [0.81, 6.099, 13.423], [-0.466, 8.555, 21.497], [4.826, 6.804, 23.454], [4.85, 8.093, 16.121], [9.919, 2.023, 15.937], [2.385, 3.307, 23.518], [3.534, 5.054, 23.087], [9.594, 4.935, 19.478], [4.784, 8.55, 21.494], [5.497, 0.821, 13.882], [6.129, 4.926, 17.824], [5.769, 3.25, 15.702], [-0.459, 5.049, 21.504], [1.662, 5.808, 15.586], [-0.425, -0.201, 23.456], [7.308, 8.551, 21.7], [9.234, 3.844, 15.996], [8.865, 6.719, 19.535], [9.55, 8.589, 16.689], [0.848, 1.915, 14.589], [2.283, 4.517, 15.347], [8.45, 3.241, 19.202], [5.076, 1.678, 15.726], [9.038, 0.92, 17.477], [3.412, 1.711, 14.796], [0.542, 5.988, 14.735], [2.649, 3.863, 16.447], [8.867, 5.13, 15.785], [6.377, 5.502, 16.617], [4.996, 9.683, 13.414], [6.214, 8.606, 14.498], [5.457, 6.83, 19.836], [0.756, 2.043, 17.66], [0.222, 8.173, 17.333], [7.13, 2.864, 19.132], [0.456, 5.1, 18.026], [5.368, 6.251, 16.02], [6.651, 1.777, 18.504]]}, "run_times": ["melt and quench of 2 cells with the learned potential PET-MAD, 64 runs (166 atoms): 2,622 to 7,358 s each on 4 vCPUs (AMD EPYC, Intel Xeon).", "r²SCAN relaxation, 128 runs (166 atoms): 108 to 1,376 s each on 16 vCPUs (AMD EPYC, Intel Xeon).", "HSE06 single point, 4 runs (166 atoms): 600 to 848 s each on 16 vCPUs (AMD EPYC, Intel Xeon)."]}